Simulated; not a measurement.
{"formula": "La4YN5", "space_group": "I4", "property": "effective masses", "method": {"name": "r²SCAN without spin–orbit coupling or phonons, as the bare bands' conductivity masses, averaged over each edge's carriers at 300 K", "program": "The DFT code and BoltzTraP2 26.3.1"}, "notes": ["A carrier's mass is the harmonic mean over directions.", "The distance to the next band is the least at one k-point, among the states within 0.1 eV of the edge.", "Spin–orbit coupling splits a degenerate valence top, and can make the holes' density-of-states mass lighter.", "Coordinates of k are in the reciprocal axes of the conventional cell."], "caution": "Some of these results are doubtful; see the notes after them.", "values": {"electron_mass_mₑ": 0.29, "electron_masses_by_direction_mₑ": {"in the ab plane": 0.21, "along c": 1.5}, "electron_density_of_states_mass_mₑ": 0.39, "effective_density_of_conduction_states_at_300_K_per_cm3": 6.1e+18, "conduction_bottom_at": "zone-boundary point k = (1, 0, 0)", "distance_to_the_next_conduction_band_eV": 1.0, "hole_mass_mₑ": 0.92, "hole_masses_by_direction_mₑ": {"in the ab plane": 0.91, "along c": 0.93}, "hole_density_of_states_mass_mₑ": 2.9, "effective_density_of_valence_states_at_300_K_per_cm3": 1.3e+20, "valence_top_at": "zone-boundary point k = (1, 0, 0)", "distance_to_the_next_valence_band_eV": 0.0}, "structure": {"cell": {"a": 8.135, "c": 5.432}, "sites": [["La", "8c", 0.1026, 0.2982, 0], ["Y", "2a", 0, 0, 0.4945], ["N", "2a", 0, 0, 0.0728], ["N", "8c", 0.0954, 0.2893, 0.5419]], "relaxed_in": "r²SCAN", "starting_structure": "a calculated one from the Alexandria database"}, "ground_state": {"method": "r²SCAN", "program": "dft", "energy_above_hull_meV_per_atom": 31, "magnetic_order": "none"}, "notes_on_the_results": {"notes": ["Two bands meet at the valence top.", "The gap of these bands, 0.55 eV, is well under HSE06's with spin–orbit coupling, 0.93, so a light band's mass is probably too light.", "The remaining notes are on the crystal's structure and ground state.", "At its size, the gap in r²SCAN is typically 20 to 40% too narrow, by our tests, and can be under half the real one."], "on_the_method": {"known_error": "These bands' gap is far from HSE06's, which our tests don't cover, and a light band's mass can then be off by a factor of two or more."}}, "run_times": {"this_property": ["r²SCAN single point with band energies (10 atoms, 160 k-points, bands at 50 k-points): 22 s on 4 vCPUs (AMD EPYC).", "r²SCAN single point with band energies, 5 runs (10 atoms, 160 k-points): from 16 s (bands at 320 k-points) to 20 s (bands at 253 k-points) on 16 vCPUs (AMD EPYC), summing to 91 s.", "BoltzTraP2, band interpolation and Boltzmann transport (10 atoms, 7 bands, 821 irreducible k-points): 41 s on 4 vCPUs (Intel Xeon).", "Together these used 28 vCPU-minutes."]}}